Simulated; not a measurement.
{"material": "amorphous Zr₀.₉Er₀.₁O₁.₆₇N₀.₁₉ on GaN", "family": "amorphous insulators on GaN and silicon carbide", "design": {"channel": "GaN", "host": "Zr", "guest": "Er", "share": 0.1, "nitrogen": 0.1}, "what": "one cell of amorphous Zr₀.₉Er₀.₁O₁.₆₇N₀.₁₉", "formula": "Er4Zr31N6O59", "method": "Quenched from the melt with the learned potential PET-MAD, which also gave the vibrations, and relaxed with its cell in r²SCAN (our DFT code). The gap with vibrations is from one snapshot, so its difference from the gap at rest is noisy. A gap is at Γ. It passes over one filled level for every 20 anions, and up to as many empty ones that are spread over fewer than ten atoms. The optical permittivity is from r²SCAN in VASP.", "check_against_measurements": {"summary": "Barriers for holes were compared with 18 photoemission values from three groups, mostly of simple oxides on GaN. A change of insulator within one group's values was 0.63 eV off, against 1.03 eV for predicting no change, but among the metal oxides alone it was hardly better than predicting no change. Barriers for electrons failed the same check (1.6 eV off, no better than no change), and oxynitrides, the interface's own dipole and the other properties are unchecked.", "properties": {"barrier for holes": {"bar": "missed, with an error in a change of 0.63 eV, where 0.5 was allowed and predicting no change gives 1.03", "least_change_taken_as_resolved": "0.65 eV"}}, "failed": {"barrier for electrons": "an error in a change of 1.63 eV, against a bar of 0.50 and 1.60 for predicting no change"}}, "known_limit": "Against 12 measured cases on GaN and SiC, ten of this method's conduction edges were within about 0.8 eV, as often high as low. MgO's was about 3 eV too low, and that of an oxide of Al and Ti 1.5 eV too high. So a change in the barrier for electrons between insulators was no better than predicting none. Where our DFT code holds a lanthanide's 4f shell in the core, it uses pslibrary's PAW files with an added f projector. That projector was set by agreement with VASP, so a repeat in VASP isn't wholly independent.", "caveats": ["The learned potential treated Er as Y. DFT has Er with its 4f shell in the core, so the edges leave out any 4f levels.", "By our own rule, a cell is partly crystallised if its cations' strongest Bragg peak is over half a perfect crystal's. Glassy ones have 0.15 to 0.4 of it, and some lie between.", "The hybrid's gaps of these glasses can miss those of real films by about 2 eV either way. Silica's is 9.9 eV against a measured 8.9 (Afanas'ev and Stesmans, 2000), and MgO's barriers on GaN are 2.3 eV for holes and 0.1 for electrons, against a measured 1.2 and 2.8 (Supardan and colleagues, 2019)."], "quench_ps": 14.1, "partly_crystallised": false, "density_g_cm3": 5.829, "optical_permittivity_zz": 4.745, "gap_ev": {"r2scan": 3.596, "hse06": 4.486, "dielectric_dependent_pbe0": 4.911, "dielectric_dependent_pbe0_with_vibrations": 4.86}, "cations": {"Er": {"anions_around": 7.0, "median_bond_angstrom": 2.286}, "Zr": {"anions_around": 6.548, "median_bond_angstrom": 2.149}}, "largest_force_left_ev_angstrom": 0.036, "structure_from_learned_potential": {"lattice_angstrom": [[10.939, 0.0, 0.0], [0.0, 10.939, 0.0], [0.0, 0.0, 10.939]], "sites_fractional": [["Er", 0.8364, 0.8429, 0.0061], ["Zr", 0.535, 0.0503, 0.9291], ["Er", 0.1077, 0.4194, 0.9758], ["Zr", 0.0847, 0.714, 0.8839], ["Zr", 0.2839, 0.7215, 0.1106], ["O", 0.9641, 0.9297, 0.1458], ["O", 0.8387, 0.5052, 0.4033], ["Zr", 0.6469, 0.2396, 0.7239], ["O", 0.2632, 0.2418, 0.3354], ["O", 0.7983, 0.1392, 0.7796], ["O", 0.8553, 0.2142, 0.1584], ["O", 0.7149, 0.1002, 0.0118], ["O", 0.5288, 0.1977, 0.3174], ["Zr", 0.385, 0.3413, 0.5509], ["O", 0.9807, 0.8727, 0.8217], ["O", 0.1326, 0.5312, 0.5815], ["O", 0.5349, 0.241, 0.8622], ["O", 0.0568, 0.0982, 0.5864], ["Zr", 0.7316, 0.6232, 0.2977], ["O", 0.4641, 0.4729, 0.9627], ["Zr", 0.0702, 0.914, 0.6553], ["O", 0.3685, 0.4659, 0.6768], ["Er", 0.837, 0.5239, 0.8252], ["N", 0.7015, 0.8088, 0.6129], ["Zr", 0.3765, 0.9823, 0.6884], ["O", 0.405, 0.7685, 0.2687], ["Zr", 0.073, 0.3769, 0.6852], ["Zr", 0.897, 0.1474, 0.4993], ["O", 0.053, 0.3459, 0.1572], ["O", 0.4292, 0.9082, 0.8479], ["O", 0.3014, 0.558, 0.2109], ["O", 0.3494, 0.4452, 0.4056], ["O", 0.1922, 0.8446, 0.9929], ["O", 0.9203, 0.6725, 0.9572], ["N", 0.8698, 0.7429, 0.3696], ["Zr", 0.7156, 0.4182, 0.5207], ["Zr", 0.7409, 0.9548, 0.7193], ["O", 0.7139, 0.776, 0.1532], ["O", 0.1748, 0.7784, 0.2541], ["O", 0.9657, 0.3375, 0.8455], ["Zr", 0.2871, 0.8625, 0.3933], ["O", 0.0583, 0.4865, 0.3468], ["O", 0.282, 0.3367, 0.0945], ["O", 0.5646, 0.0546, 0.7231], ["O", 0.4579, 0.6956, 0.7189], ["Zr", 0.2072, 0.4051, 0.2662], ["Zr", 0.443, 0.5866, 0.3341], ["Zr", 0.021, 0.1076, 0.1953], ["O", 0.1846, 0.6066, 0.0067], ["O", 0.0776, 0.7806, 0.4962], ["Zr", 0.2807, 0.6236, 0.6419], ["O", 0.063, 0.5403, 0.809], ["O", 0.8938, 0.9472, 0.5951], ["Zr", 0.6241, 0.4618, 0.0475], ["N", 0.5701, 0.2801, 0.5551], ["O", 0.1331, 0.9905, 0.3557], ["O", 0.5718, 0.2905, 0.1123], ["O", 0.6523, 0.9952, 0.3187], ["O", 0.6687, 0.6085, 0.9199], ["Zr", 0.191, 0.0304, 0.9561], ["Zr", 0.7638, 0.8893, 0.4435], ["O", 0.8972, 0.0056, 0.3607], ["N", 0.5988, 0.5545, 0.4586], ["O", 0.0213, 0.125, 0.9911], ["O", 0.1908, 0.0728, 0.1429], ["O", 0.2017, 0.0133, 0.7696], ["Zr", 0.5608, 0.8578, 0.2059], ["Zr", 0.9827, 0.6102, 0.4885], ["Zr", 0.5525, 0.727, 0.5591], ["O", 0.3541, 0.6914, 0.4856], ["O", 0.185, 0.7568, 0.7276], ["O", 0.529, 0.0223, 0.122], ["O", 0.0179, 0.2118, 0.3611], ["O", 0.1995, 0.2933, 0.5756], ["N", 0.3578, 0.121, 0.9662], ["O", 0.2179, 0.3355, 0.8349], ["O", 0.5689, 0.5698, 0.2015], ["O", 0.7604, 0.3701, 0.9529], ["O", 0.9247, 0.315, 0.5864], ["Zr", 0.3733, 0.3172, 0.9301], ["Zr", 0.9076, 0.3742, 0.2787], ["Er", 0.3711, 0.1536, 0.1847], ["Zr", 0.6715, 0.1607, 0.1938], ["O", 0.7107, 0.412, 0.7047], ["O", 0.3743, 0.14, 0.5667], ["O", 0.7926, 0.4861, 0.1772], ["O", 0.7774, 0.2746, 0.3843], ["N", 0.6729, 0.8826, 0.8837], ["O", 0.8822, 0.5752, 0.6298], ["Zr", 0.5381, 0.0949, 0.4627], ["Zr", 0.0114, 0.8525, 0.3111], ["O", 0.7157, 0.0698, 0.5389], ["Zr", 0.5455, 0.7439, 0.8836], ["O", 0.24, 0.9453, 0.5569], ["Zr", 0.8581, 0.2119, 0.9474], ["Zr", 0.1981, 0.1291, 0.4718], ["O", 0.6159, 0.7732, 0.3731], ["O", 0.4712, 0.905, 0.5406], ["O", 0.3806, 0.0094, 0.3434], ["O", 0.459, 0.7675, 0.0473]]}, "structure_after_r2scan": {"lattice_angstrom": [[10.899, 0.306, -0.197], [0.306, 10.68, -0.017], [-0.197, -0.017, 11.087]], "sites_fractional": [["Er", 0.8111, 0.8634, 0.0359], ["Zr", 0.5487, 0.0655, 0.9282], ["Er", 0.1007, 0.4038, 0.9721], ["Zr", 0.0655, 0.7132, 0.8941], ["Zr", 0.2832, 0.7077, 0.1086], ["O", 0.9705, 0.9411, 0.1464], ["O", 0.8382, 0.4953, 0.405], ["Zr", 0.6466, 0.2309, 0.7164], ["O", 0.2427, 0.2245, 0.312], ["O", 0.7915, 0.1214, 0.7961], ["O", 0.8638, 0.2125, 0.157], ["O", 0.736, 0.0798, 0.0253], ["O", 0.5227, 0.206, 0.3094], ["Zr", 0.3714, 0.3469, 0.5693], ["O", 0.9593, 0.8777, 0.8016], ["O", 0.1369, 0.5352, 0.5898], ["O", 0.5476, 0.2621, 0.8608], ["O", 0.0553, 0.0941, 0.5802], ["Zr", 0.7285, 0.6226, 0.3014], ["O", 0.4543, 0.496, 0.9806], ["Zr", 0.0785, 0.9102, 0.6481], ["O", 0.379, 0.492, 0.6811], ["Er", 0.824, 0.5234, 0.8289], ["N", 0.7187, 0.7935, 0.6194], ["Zr", 0.3883, 0.9683, 0.6859], ["O", 0.4051, 0.7519, 0.2674], ["Zr", 0.0462, 0.3873, 0.6837], ["Zr", 0.8901, 0.1372, 0.4932], ["O", 0.0529, 0.341, 0.1575], ["O", 0.4124, 0.9293, 0.8719], ["O", 0.308, 0.5459, 0.2133], ["O", 0.3437, 0.4301, 0.4112], ["O", 0.1949, 0.8318, 0.9832], ["O", 0.899, 0.6992, 0.9582], ["N", 0.8742, 0.7388, 0.3702], ["Zr", 0.7198, 0.4104, 0.5239], ["Zr", 0.7815, 0.928, 0.7356], ["O", 0.7033, 0.7796, 0.1644], ["O", 0.1751, 0.7745, 0.2486], ["O", 0.9626, 0.3265, 0.8352], ["Zr", 0.2908, 0.8612, 0.3797], ["O", 0.0582, 0.4875, 0.3465], ["O", 0.2772, 0.339, 0.0885], ["O", 0.5407, 0.0655, 0.73], ["O", 0.444, 0.754, 0.7111], ["Zr", 0.2055, 0.4045, 0.2593], ["Zr", 0.4442, 0.5705, 0.3431], ["Zr", 0.0565, 0.1137, 0.184], ["O", 0.1605, 0.5954, 0.0209], ["O", 0.088, 0.7733, 0.4962], ["Zr", 0.2736, 0.6425, 0.6328], ["O", 0.0346, 0.541, 0.8227], ["O", 0.8999, 0.9418, 0.5844], ["Zr", 0.6276, 0.468, 0.0518], ["N", 0.5597, 0.2846, 0.5539], ["O", 0.1358, 0.9927, 0.3447], ["O", 0.5872, 0.2914, 0.1058], ["O", 0.653, 0.0006, 0.3265], ["O", 0.6566, 0.6056, 0.9157], ["Zr", 0.236, 0.0186, 0.9425], ["Zr", 0.7638, 0.8859, 0.4499], ["O", 0.8884, 0.9962, 0.3621], ["N", 0.6041, 0.557, 0.4634], ["O", 0.0417, 0.14, 0.9919], ["O", 0.2198, 0.0464, 0.1273], ["O", 0.2064, 0.0114, 0.7601], ["Zr", 0.5426, 0.8671, 0.2177], ["Zr", 0.9856, 0.6029, 0.4825], ["Zr", 0.5601, 0.732, 0.5599], ["O", 0.3598, 0.6925, 0.4798], ["O", 0.1702, 0.752, 0.7396], ["O", 0.5405, 0.0276, 0.1186], ["O", 0.0132, 0.209, 0.3635], ["O", 0.1832, 0.299, 0.5743], ["N", 0.3738, 0.1432, 0.9663], ["O", 0.2222, 0.3553, 0.8289], ["O", 0.5689, 0.5602, 0.2115], ["O", 0.7761, 0.3784, 0.9602], ["O", 0.8995, 0.3006, 0.5844], ["Zr", 0.3778, 0.3374, 0.9293], ["Zr", 0.9075, 0.3659, 0.2769], ["Er", 0.3776, 0.1565, 0.1753], ["Zr", 0.6814, 0.1602, 0.2046], ["O", 0.7062, 0.4105, 0.706], ["O", 0.3673, 0.1425, 0.5512], ["O", 0.7947, 0.4926, 0.1762], ["O", 0.7672, 0.2647, 0.3701], ["N", 0.6659, 0.8819, 0.8835], ["O", 0.9025, 0.5344, 0.6273], ["Zr", 0.536, 0.1035, 0.4582], ["Zr", 0.0085, 0.8535, 0.3076], ["O", 0.7119, 0.074, 0.5521], ["Zr", 0.5344, 0.7555, 0.8906], ["O", 0.249, 0.9377, 0.549], ["Zr", 0.8635, 0.206, 0.9544], ["Zr", 0.1883, 0.137, 0.4708], ["O", 0.6171, 0.7774, 0.3805], ["O", 0.4898, 0.9166, 0.533], ["O", 0.4004, 0.9899, 0.3179], ["O", 0.4539, 0.7733, 0.0534]]}, "run_times": ["r²SCAN and HSE06 on the channel's crystal in our DFT code (4 atoms): 11 s on 16 vCPUs (Intel Xeon).", "melt, quench and vibrations of the glass with PET-MAD, 6 runs (100 atoms): 1,784 to 2,529 s each on 4 vCPUs (AMD EPYC).", "r²SCAN relaxation of the glass in our DFT code, 6 runs (100 atoms): 247 to 504 s each on 16 vCPUs (AMD EPYC, Intel Xeon).", "levels of the glass in our DFT code, once with HSE06 and twice with dielectric-dependent PBE0, 6 runs (100 atoms): 262 to 524 s each on 16 vCPUs (AMD EPYC, Intel Xeon).", "melt and quench of the insulator on the channel with PET-MAD, 10 runs (285 atoms): 792 to 3,002 s each on 16 vCPUs (AMD EPYC, Intel Xeon).", "r²SCAN relaxation of the stack in our DFT code, 10 runs (375 atoms): 328 to 836 s each on 16 vCPUs (AMD EPYC, Intel Xeon)."]}